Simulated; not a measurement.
{"formula": "MnHfF6", "space_group": "C2/m", "property": "electric field gradients and quadrupole couplings", "method": {"name": "r²SCAN+U+rVV10 (U = 1.7 eV on Mn)", "program": "our DFT code", "known_error": "In our tests on 74 crystals, none a known magnet or with a U, 83 quadrupole couplings lay typically 10% from the measured ones, but small ones can be far off, and in four salts with nearly degenerate d orbitals Fe's Mössbauer splittings were mostly 1.6 to 3 times too large."}, "notes": ["The gradients are for atoms at rest. Vzz is the tensor's principal value of largest size. A coupling is the size of eQVzz/h, for the isotope's tabulated quadrupole moment Q (Stone, IAEA, INDC(NDS)-0833, 2021). A site's number counts its element's sites in the structure's order.", "Spin–orbit coupling is left out, which can move the gradients at and beside Hf. In our tests it moved some heavy elements' by next to nothing, and Bi's in Bi₂Se₃ by over half.", "The gradients are those of the magnetic state, whose order, uneven filling of the orbitals or slight distortion can give a site a gradient or an asymmetry that the structure's symmetry forbids. Where it makes a site's atoms differ, the largest is given. An NQR line leaves out the hyperfine field of that order, which would split it.", "The remaining notes are on the crystal's structure and ground state.", "In our tests on five chlorides and bromides, the gap in r²SCAN with a U was up to 1.5 eV too narrow. We have tested no fluoride, whose gap may be several eV too narrow.", "r²SCAN+U+rVV10 can choose the wrong magnetic order, or give one to a crystal that really has none."], "caution": "Some of these results are doubtful; see the notes after them.", "values": {"sites": {"Mn": {"Vzz_1e21_V_per_m2": 4.05, "asymmetry": 0.34, "Vzz_axis": "along b", "isotope": "55Mn", "quadrupole_coupling_size_MHz": 32.3, "highest_NQR_line_MHz": 9.49}, "Hf": {"Vzz_1e21_V_per_m2": 20.5, "asymmetry": 0.87, "isotope": "177Hf", "quadrupole_coupling_size_MHz": 1674, "highest_NQR_line_MHz": 330}, "F1": {"Vzz_1e21_V_per_m2": 7.28, "asymmetry": 0.13}, "F2": {"Vzz_1e21_V_per_m2": 3.76, "asymmetry": 0.8}}}, "structure": {"cell": {"a": 5.224, "b": 8.192, "c": 5.22, "beta": 101.99}, "sites": [["Mn", "2a", 0, 0, 0], ["Hf", "2d", 0, 0.5, 0.5], ["F", "4i", 0.25, 0, 0.7418], ["F", "8j", 0.2319, 0.3424, 0.7375]], "relaxed_in": "r²SCAN+U+rVV10 (U = 1.7 eV on Mn)", "starting_structure": "a calculated one from the Alexandria database"}, "ground_state": {"method": "r²SCAN+U+rVV10", "program": "our DFT code", "energy_above_hull_meV_per_atom": 86, "magnetic_order": "ferromagnetic", "kind_of_order_is_decided_in_this_method": false}, "repeats": [{"of": "a calculation of field gradients", "report": ["Electric field gradients at Mn, by VASP in r²SCAN+U+rVV10, for the crystal at rest. Vzz is the tensor's principal value of largest size, in 10²¹ V/m², and η its asymmetry. C_Q is the size of eQVzz/h, for ⁵⁵Mn, which has spin 5/2 and Q = +330 mb. Every atom is held where it was in our DFT code's calculation of the field gradients.", "Mn: Vzz = +3.67 along b and η = 0.38, so ⁵⁵Mn has C_Q = 29.3 MHz and its highest NQR line at 8.56 MHz.", "Vzz at other sites: Hf +20.6 (with η = 0.87, so of unsure sign), F1 +7.31, F2 +3.80.", "Spin–orbit coupling is left out, which can move the gradients at and beside Hf.", "In our tests in r²SCAN, gradients of over 10²¹ V/m² differed between the two codes by 2.5% in the median, and by 14% or more at one site in ten.", "The number of sites follows from the structure, which the repeat holds, so it isn't checked."], "run_times": {"this_calculation": ["Our DFT code, r²SCAN+U+rVV10 single point (8 atoms, 84 k-points, spin-polarised): 23 s on 4 vCPUs (Intel Xeon).", "Our DFT code, r²SCAN+U+rVV10 single point (8 atoms, 392 k-points, spin-polarised): 7 s on 16 vCPUs (AMD EPYC)."]}}], "notes_on_the_results": {"notes": ["By Löwdin's projections, Mn's d orbitals hold 5.17 electrons, and dxy + dx²−y² − (dxz + dyz)/2 − dz² is +0.03, with z along the axis of Vzz. These counts move charge from anions to cations, so they compare only between sites with like neighbours, and to about 0.03 electron. A positive imbalance makes Vzz more positive, but uneven p orbitals, which aren't counted, often outweigh it.", "Where the asymmetry is near 1, Vzz's sign and axis say little.", "The remaining notes are on the crystal's structure and ground state.", "Another structure of this formula, one from the Materials Project in space group Fm-3m, lies 50 meV per atom below the crystal.", "The magnetic order is undecided, since the lowest states are too close to rank with confidence.", "The gap depends on the order: in r²SCAN+U+rVV10 and on the same k-points, another state, with opposed spins and no net moment, has a gap that is 0.38 eV wider."]}, "run_times": {"this_property": ["Our DFT code, r²SCAN+U+rVV10 single point with electric field gradients (8 atoms, 392 k-points, spin-polarised): 30 s on 16 vCPUs (Intel Xeon).", "Our DFT code, r²SCAN+U+rVV10 single point (8 atoms, 392 k-points, spin-polarised): 12 s on 16 vCPUs (AMD EPYC).", "Together these used 11 vCPU-minutes."]}}